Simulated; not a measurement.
{"formula": "HfCuGa2", "space_group": "P4/mmm", "property": "optical response and colour of a metal", "method": {"name": "r²SCAN", "program": "dft", "known_error": "In our tests on 21 metals, its reflectance near 633 nm missed the measured one by 4 percentage points in the median, but by 19 to 28 in copper, TiN and AuAl₂, and in an earlier test by 38 in VN."}, "notes": ["The spectrum is that of independent particles, without local fields or spin–orbit coupling. The free electrons' damping isn't calculated, but taken as 0.1 eV. The transitions between bands are smeared by 0.1 eV, and their lifetimes, which would smooth peaks and dips, are left out.", "A reflectance is a flat surface's at normal incidence, and the colour is that of its mirror reflection in daylight. They and ε are means over polarisations. The film is free-standing and has that mean ε, and the sunlight is AM1.5G. The sphere is far smaller than the wavelength, and a value for a range is a mean over photon energy. The dip is the lowest clear local minimum from 390 to 750 nm, and its place is only rough.", "r²SCAN puts the filled d bands of Cu too high, so any transitions from them begin too low, in a true metal by some tenths of an eV.", "The lowest plasmon is taken as the first energy at which ε₁ rises through zero with an ε₂ under 2, or under 5 if that zero is sharp. The strongest peak of energy loss can lie far higher. Over 8 eV ε₁ often grazes zero, so the plasmon can be many eV wide, and another zero could have counted. Its energy hasn't been tested against measurement."], "values": {"unscreened_plasma_energy_of_free_electrons_eV": 5.44, "least_unscreened_plasma_energy_over_polarisations_eV": 5.21, "polarisation_of_plasmon_and_onset": "along c", "lowest_plasmon_eV": 14.78, "interband_onset_eV": null, "reflectance_percent": {"450 nm": 53, "550 nm": 51, "633 nm": 48, "650 nm": 48}, "permittivity_at_633_nm": {"ε1": 8.0, "ε2": 19}, "dip_in_reflectance": {"wavelength_nm": 660, "reflectance_percent": 48}, "interband_ε2": {"0.5 eV": 20, "0.75 eV": 20, "1 eV": 20, "1.25 eV": 20, "1.5 eV": 18, "2 eV": 19, "3 eV": 17, "5 eV": 11}, "colour_CIELAB": {"L*": 77, "a*": -3, "b*": -2, "C*": 3}, "sunlight_absorbed_by_an_opaque_piece_percent": 44, "daylight_through_a_10_nm_film_percent": 20, "width_of_hyperbolic_range_eV": 0.0, "absorption_of_a_small_sphere_in_water_um2_per_um3": {"400 to 700 nm": 12, "700 to 1350 nm": 6.4}, "mean_interband_ε2_from_800_to_2500_nm": 20}, "structure": {"cell": {"a": 3.99, "c": 3.924}, "sites": [["Hf", "1a", 0, 0, 0], ["Cu", "1c", 0.5, 0.5, 0], ["Ga", "2e", 0, 0.5, 0.5]], "relaxed_in": "r²SCAN", "starting_structure": "a calculated one from the Open Quantum Materials Database"}, "ground_state": {"method": "r²SCAN", "program": "dft", "energy_above_hull_meV_per_atom": 7, "magnetic_order": "none"}, "notes_on_the_results": {"notes": ["The free electrons' plasma energy is 5.44 eV (5.2 across c and 5.9 along c). The plasmon is given for light polarised along c, where the crystal conducts best. That polarisation's ε₁ first rises through zero at 1.56 eV, but with an ε₂ of 17 that is too damped to count as a plasmon. The lowest zero that is sharp, or has little loss, is the plasmon at 14.78 eV.", "Up to 8 eV, the mean ε₂ of the transitions between bands has a local peak of 24 at 2.4 eV. For light polarised along c, the ε₂ of the transitions between bands is already over 1 at 0.3 eV, the lowest energy that is looked at, so no onset is given. A clear window, in which it stays under 1 just above the plasmon, is looked for only where the plasmon lies under 5 eV.", "The absorption of a small sphere of it in water has no strong, clear peak between 0.5 and 5 eV, but rises to 44 μm² per μm³ by 5 eV. The sphere's plasmon needs ε₁ near −3.5 and a small ε₂.", "From 2.47 eV to 4.09 eV, ε₁ is negative for one polarisation and positive for another, and that is the widest of several such stretches. But to count as hyperbolic it has to be larger in size than ε₂ in both, and no such range is 0.05 eV wide. Within that stretch it comes nearest at 3.78 eV, where ε is −1.4 + 12i across c and 1.5 + 13i along c."]}, "run_times": {"this_property": ["r²SCAN single point with independent-particle optics (4 atoms, 896 k-points, 25 empty bands): 7.7 min on 4 vCPUs (AMD EPYC)."]}}